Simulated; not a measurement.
{"formula": "TbCuB5O10", "space_group": "Ibam", "property": "phonon spectrum", "method": {"name": "harmonic phonons by finite displacements in r²SCAN", "program": "Our DFT code for the forces and phonopy 4.13 for the interpolation, with our own scripts for the force constants and sums", "known_error": "In our tests of r²SCAN on magnetic insulators, mostly with a U, the highest optical frequency at Γ, without any longitudinal shift, was typically 1% from the measured one and at worst 35% (17 crystals), and the entropy, which lacks the spins' part, up to 22% too low (4)."}, "notes": ["The force constants are from frozen waves at 5 distinct wavevectors, on a superlattice that is at least 12 Å across.", "The LO–TO splitting is from Born charges and ε∞ found by perturbation theory in our DFT code with PBEsol+U, on the crystal as relaxed in PBEsol+U, with a U of 7 eV on Cu, so the longitudinal modes and the highest frequency are less sure than the rest.", "The optical frequencies at Γ are without the shift of the longitudinal modes.", "The sums over the modes are given whether or not the crystal survives to each temperature, and leave out anharmonicity, thermal expansion and the spins' part.", "The sums also lack the part of the 4f electrons that are held in the core.", "An instability between the calculated wavevectors could be missed, as could a weak one to a uniform strain.", "The Debye temperature is that of a Debye spectrum with the same mean frequency, and can lie far from the usual one, which rests on the sound waves.", "The dispersion's lines are in the reciprocal axes of the conventional cell, and run from Γ up to the wave that doubles the primitive cell. A point with * is interpolated, which is least sure for the lowest branches, and can make a real mode imaginary. At ζ = 0 the longitudinal modes have their shift for that direction. Only the lowest and the highest modes are listed, and … stands for the rest.", "Wavevectors q are in the reciprocal axes of the conventional cell.", "Our tests of these vibrations against measurement had no crystal with a partly filled 4f shell in the core.", "The remaining notes are on the crystal's structure and ground state.", "A measured crystal that otherwise matches it is reported with a distortion to a lower symmetry, which the calculated one lacks.", "Tb is calculated as trivalent, with its 4f electrons held in the core, so their moment and levels are left out. Its PAW file is pslibrary's, regenerated with an added f projector that was set by agreement with VASP.", "Tb's filled 4f level can really lie above the anions' bands, and narrow the gap greatly.", "r²SCAN can choose the wrong magnetic order, or give one to a crystal that really has none."], "caution": "The crystal's structure or ground state is in some doubt; see the notes after the results.", "values": {"has_imaginary_modes": false, "highest_frequency_cm-1": 1538, "optical_frequencies_at_gamma_cm-1": [77, 101, 103, 104, 117, 132, 136, 146, 153, 158, 160, 184, 185, 187, 189, 193, 201, 205, 206, 216, 217, 218, 221, 227, 230, 237, 260, 275, 280, 299, 305, 313, 322, 329, 331, 341, 370, 384, 407, 409, 419, 423, 485, 506, 507, 514, 522, 523, 540, 543, 555, 576, 598, 604, 606, 611, 639, 641, 651, 667, 686, 687, 700, 706, 741, 744, 749, 764, 796, 823, 827, 854, 856, 871, 923, 935, 953, 975, 991, 1025, 1026, 1069, 1091, 1237, 1239, 1245, 1247, 1249, 1258, 1282, 1313, 1319, 1323, 1360, 1364, 1373, 1395, 1440, 1467], "highest_longitudinal_frequency_at_gamma_cm-1": 1523, "frequencies_at_zone_boundary_cm-1": {"q = (0, 0, 1)": [50, 61, 80, 94, 101, 101, 107, 123, 129, 147, 149, 160, 164, 165, 169, 173, 182, 187, 190, 192, 197, 200, 208, 211, 215, 225, 245, 247, 248, 248, 262, 282, 299, 306, 317, 322, 342, 347, 349, 350, 390, 392, 423, 426, 426, 484, 491, 502, 505, 514, 515, 517, 548, 558, 584, 605, 608, 613, 621, 642, 651, 660, 661, 697, 710, 719, 725, 733, 738, 741, 741, 797, 824, 836, 838, 848, 872, 911, 930, 999, 1000, 1022, 1022, 1023, 1067, 1089, 1224, 1232, 1234, 1260, 1262, 1313, 1319, 1328, 1338, 1342, 1346, 1356, 1375, 1384, 1399, 1538], "q = (0, 1/2, 1/2)": [54, 54, 89, 89, 104, 104, 117, 117, 137, 137, 148, 148, 162, 162, 179, 179, 186, 186, 196, 196, 204, 204, 213, 213, 239, 239, 243, 243, 257, 257, 260, 260, 272, 272, 317, 317, 344, 344, 362, 362, 375, 375, 433, 433, 454, 454, 490, 490, 515, 515, 527, 527, 562, 562, 592, 592, 597, 597, 615, 615, 668, 668, 693, 693, 706, 706, 724, 724, 732, 732, 770, 770, 834, 834, 839, 839, 901, 901, 957, 957, 1000, 1000, 1051, 1051, 1058, 1058, 1232, 1232, 1246, 1246, 1270, 1270, 1305, 1305, 1332, 1332, 1374, 1374, 1382, 1382, 1498, 1498], "q = (1/2, 1/2, 0)": [72, 93, 96, 102, 111, 114, 122, 125, 128, 130, 142, 143, 147, 152, 165, 189, 189, 193, 195, 196, 197, 204, 223, 225, 229, 233, 242, 248, 254, 258, 265, 279, 295, 306, 311, 317, 334, 336, 342, 347, 388, 409, 410, 424, 436, 478, 483, 495, 510, 510, 511, 556, 557, 568, 584, 585, 595, 611, 622, 641, 642, 646, 672, 697, 710, 721, 724, 725, 734, 748, 749, 795, 829, 835, 850, 852, 881, 928, 931, 972, 983, 1020, 1026, 1028, 1072, 1082, 1229, 1239, 1245, 1253, 1259, 1279, 1279, 1321, 1332, 1342, 1368, 1369, 1398, 1409, 1412, 1456], "q = (1/2, 0, 1/2)": [80, 80, 94, 94, 112, 112, 119, 119, 127, 127, 141, 141, 148, 148, 177, 177, 195, 195, 204, 204, 210, 210, 217, 217, 229, 229, 248, 248, 262, 262, 274, 274, 288, 288, 301, 301, 334, 334, 353, 353, 390, 390, 424, 424, 465, 465, 496, 496, 518, 518, 528, 528, 547, 547, 588, 588, 594, 594, 617, 617, 677, 677, 702, 702, 709, 709, 723, 723, 731, 731, 772, 772, 829, 829, 838, 838, 907, 907, 962, 962, 993, 993, 1048, 1048, 1067, 1067, 1235, 1235, 1251, 1251, 1264, 1264, 1310, 1310, 1325, 1325, 1365, 1365, 1373, 1373, 1453, 1453]}, "dispersion_cm-1": {"(ζ, 0, 0)": {"ζ = 0": [0, 0, 0, 77, 101, 103, 108, 117, 132, 136, 153, 158, 160, 163, 184, 185, 187, "…", 1360, 1373, 1395, 1395, 1440, 1467], "ζ = 1/2*": [59, 71, 91, 91, 100, 112, 117, 120, 120, 133, 143, 148, 153, 157, 171, "…", 1369, 1375, 1389, 1427, 1471], "ζ = 1": [50, 61, 80, 94, 101, 101, 107, 123, 129, 147, 149, 160, 164, 165, 169, "…", 1356, 1375, 1384, 1399, 1538]}, "(0, ζ, 0)": {"ζ = 0": [0, 0, 0, 77, 101, 103, 104, 117, 136, 137, 146, 153, 158, 163, 184, 185, 187, "…", 1364, 1395, 1440, 1467, 1523], "ζ = 1/2*": [40, 65, 94, 97, 99, 107, 107, 131, 132, 142, 145, 155, 158, 166, 169, "…", 1373, 1376, 1426, 1445, 1531], "ζ = 1": [50, 61, 80, 94, 101, 101, 107, 123, 129, 147, 149, 160, 164, 165, 169, "…", 1356, 1375, 1384, 1399, 1538]}, "(0, 0, ζ)": {"ζ = 0": [0, 0, 0, 77, 101, 103, 104, 117, 132, 136, 146, 153, 158, 160, 184, 185, 187, "…", 1373, 1375, 1395, 1440, 1467], "ζ = 1/2*": [38, 60, 68, 98, 102, 103, 119, 126, 127, 136, 143, 150, 158, 161, 165, "…", 1374, 1379, 1389, 1399, 1515], "ζ = 1": [50, 61, 80, 94, 101, 101, 107, 123, 129, 147, 149, 160, 164, 165, 169, "…", 1356, 1375, 1384, 1399, 1538]}}, "density_of_states": {"bin_width_cm-1": 100, "percent_of_modes": [4, 15, 14, 8, 6, 9, 7, 8, 5, 4, 5, 0, 6, 7, 2, 0]}, "mean_frequency_cm-1": 604, "mean_frequency_by_element_cm-1": {"Tb": 137, "Cu": 210, "B": 889, "O": 548}, "debye_temperature_of_the_mean_frequency_K": 1159, "widest_gap_cm-1": 121, "branch_groups": [{"branches": 72, "range_cm-1": [0, 797], "kinetic_energy_percent": {"O": 64, "B": 19}}, {"branches": 14, "range_cm-1": [823, 1103], "kinetic_energy_percent": {"O": 63, "B": 37}}, {"branches": 16, "range_cm-1": [1224, 1538], "kinetic_energy_percent": {"B": 68, "O": 32}}], "zero_point_energy_meV_per_atom": 112.4, "vibrational_free_energy_meV_per_atom": {"50 K": 112, "100 K": 111, "200 K": 105, "298 K": 94, "600 K": 32, "1000 K": -99}, "vibrational_entropy_J_per_K_mol_atoms": {"50 K": 0.8, "100 K": 3.2, "200 K": 8.6, "298 K": 13.5, "600 K": 25.6, "1000 K": 36.7}, "isochoric_heat_capacity_J_per_K_mol_atoms": {"50 K": 1.9, "100 K": 5.4, "200 K": 10.5, "298 K": 14.1, "600 K": 20.2, "1000 K": 22.9}, "isochoric_specific_heat_at_298_K_J_per_g_K": 0.551, "mean_on_site_force_constant_N_per_m": {"Tb": 244, "Cu": 216, "B": 601, "O": 403}, "rms_displacement_along_one_axis_at_298_K_Å": {"Tb": 0.068, "Cu": 0.079, "B": 0.073, "O": 0.089}, "rms_displacement_along_one_axis_at_0_K_Å": {"Tb": 0.031, "Cu": 0.041, "B": 0.051, "O": 0.056}, "rms_displacement_by_axis_at_298_K_Å": {"Tb": {"a": 0.079, "b": 0.069, "c": 0.054}, "Cu": {"a": 0.103, "b": 0.065, "c": 0.061}, "B": {"a": 0.085, "b": 0.07, "c": 0.063}, "O": {"a": 0.109, "b": 0.081, "c": 0.071}}}, "structure": {"cell": {"a": 6.261, "b": 8.465, "c": 12.713}, "sites": [["Tb", "4a", 0, 0, 0.25], ["Cu", "4c", 0, 0, 0], ["B", "4b", 0.5, 0, 0.25], ["B", "16k", 0.1158, 0.3105, 0.0979], ["O", "8j", 0.1497, 0.3787, 0], ["O", "16k", 0.0606, 0.1582, 0.1093], ["O", "16k", 0.1483, 0.4057, 0.1856]], "relaxed_in": "r²SCAN", "starting_structure": "a measured one from the Crystallography Open Database"}, "ground_state": {"method": "r²SCAN", "program": "our DFT code", "energy_above_hull_meV_per_atom": 29, "magnetic_order_without_4f_moments": "ferromagnetic", "kind_of_order_is_decided_in_this_method": false}, "notes_on_the_results": {"notes": ["The zone's boundary is listed only where a wave doubles the cell. The softest mode there has 46% of its kinetic energy on O, 39% on Tb and 12% on Cu, and moves the atoms mostly along a. O moves furthest.", "The forces are those of its calculated ferromagnetic order at 0 K.", "The remaining notes are on the crystal's structure and ground state.", "The crystal's relaxation began in space group Iba2 with 34 atoms in the primitive cell, and ended within 0.03 Å of the higher symmetry of space group Ibam.", "The magnetic order is undecided, since the lowest states are too close to rank with confidence.", "Without a U, the gap in r²SCAN of a compound with moments on an open d shell can be several times too narrow."]}, "run_times": {"this_property": ["Our DFT code, r²SCAN single point, 127 runs (spin-polarised): from 20 s (34 atoms, 64 k-points) to 1.7 min (68 atoms, 32 k-points) on 16 vCPUs, summing to 2.3 h.", "Our DFT code, PBEsol+U single point, 2 runs (34 atoms, 32 k-points, spin-polarised): 56 to 64 s each on 4 vCPUs (AMD EPYC).", "Our DFT code, PBEsol+U single point (34 atoms, 135 k-points, spin-polarised): 27 s on 16 vCPUs (AMD EPYC).", "Our DFT code, PBEsol+U search for the lowest filling of the orbitals (34 atoms, 16 k-points, spin-polarised, light settings): 64 s on 4 vCPUs (AMD EPYC).", "Our DFT code, PBEsol+U relaxation (34 atoms, 32 k-points, spin-polarised, 10 steps): 2.2 min on 16 vCPUs (AMD EPYC).", "Our DFT code, PBEsol+U single point with band energies, 2 runs (34 atoms, 135 k-points, spin-polarised): 30 s (bands at 18 k-points) and 41 s (bands at 48 k-points) on 16 vCPUs (AMD EPYC).", "Our DFT code, PBEsol+U DFPT permittivity and Born charges with their ground state (34 atoms, 72 k-points, 192-point k-mesh for the field's response in a reduced basis, spin-polarised): 10 min on 16 vCPUs (AMD EPYC).", "phonopy, phonon spectrum and thermal properties from given force constants (34 atoms): 11 s on 4 vCPUs (AMD EPYC).", "phonopy, phonon density of states from given force constants (34 atoms): 5 s on 4 vCPUs (AMD EPYC).", "phonopy, phonon dispersion from given force constants (34 atoms): 2 s on 4 vCPUs (AMD EPYC).", "Together these used 41 vCPU-hours."]}}